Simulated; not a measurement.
{"formula": "NiVSe4", "space_group": "P2/m", "property": "electric field gradients and quadrupole couplings", "method": {"name": "r²SCAN+rVV10", "program": "our DFT code", "known_error": "In our tests on 74 crystals, none a known magnet or with a U, 83 quadrupole couplings lay typically 10% from the measured ones, but small ones can be far off, and in four salts with nearly degenerate d orbitals Fe's Mössbauer splittings were mostly 1.6 to 3 times too large."}, "notes": ["The gradients are for atoms at rest. Vzz is the tensor's principal value of largest size. A coupling is the size of eQVzz/h, for the isotope's tabulated quadrupole moment Q (Stone, IAEA, INDC(NDS)-0833, 2021). A site's number counts its element's sites in the structure's order.", "The gradient at Ni is less sure than the known error says. In our repeats of gradients over 0.3 × 10²¹ V/m² that passed our other checks, our DFT code's and VASP's sizes differed by over a quarter at 17 of 48 sites of Ni and 12 of 44 of Ir, against 4% of all others.", "The gradients are those of the magnetic state, whose order, uneven filling of the orbitals or slight distortion can give a site a gradient or an asymmetry that the structure's symmetry forbids. Where it makes a site's atoms differ, the largest is given. An NQR line leaves out the hyperfine field of that order, which would split it.", "The remaining notes are on the crystal's structure and ground state.", "Without a U, r²SCAN+rVV10 can turn an insulating sulfide or selenide with moments into a metal, as r²SCAN did GaV₄S₈ in our tests, though most such metals had no gap in HSE06 either.", "r²SCAN+rVV10 can give a metal moments that are too large, or that the real one lacks, and can choose the wrong order."], "caution": "Some of these results are doubtful; see the notes after them.", "values": {"sites": {"Ni": {"Vzz_1e21_V_per_m2": -1.93, "asymmetry": 0.52, "isotope": "61Ni", "quadrupole_coupling_size_MHz": 7.56, "highest_NQR_line_MHz": 3.95}, "V": {"Vzz_1e21_V_per_m2": 3.96, "asymmetry": 0.39, "Vzz_axis": "along b", "isotope": "51V", "quadrupole_coupling_size_MHz": 4.98, "highest_NQR_line_MHz": 1.05}, "Se1": {"Vzz_1e21_V_per_m2": 22.7, "asymmetry": 0.49}, "Se2": {"Vzz_1e21_V_per_m2": -22.2, "asymmetry": 0.17}}}, "structure": {"cell": {"a": 6.02, "b": 3.413, "c": 6.209, "beta": 107.27}, "sites": [["Ni", "1a", 0, 0, 0], ["V", "1e", 0.5, 0.5, 0], ["Se", "2m", 0.2496, 0, 0.7547], ["Se", "2n", 0.2261, 0.5, 0.2333]], "relaxed_in": "r²SCAN+rVV10", "starting_structure": "a calculated one from the Alexandria database"}, "ground_state": {"method": "r²SCAN+rVV10", "program": "our DFT code", "energy_above_hull_meV_per_atom": 70, "magnetic_order": "ferromagnetic", "kind_of_order_is_decided_in_this_method": false}, "notes_on_the_results": {"notes": ["By Löwdin's projections, V's d orbitals hold 3.74 electrons, and dxy + dx²−y² − (dxz + dyz)/2 − dz² is +0.16, with z along the axis of Vzz. These counts move charge from anions to cations, so they compare only between sites with like neighbours, and to about 0.03 electron. A positive imbalance makes Vzz more positive, but uneven p orbitals, which aren't counted, often outweigh it.", "At Ni, Se1 and Se2, a coarser mesh of k-points may change the gradient by up to a quarter, or by 0.04 × 10²¹ V/m² where it is small.", "The remaining notes are on the crystal's structure and ground state.", "The magnetic order is undecided, since the lowest states are too close to rank with confidence."]}, "run_times": {"this_property": ["Our DFT code, r²SCAN+rVV10 single point with electric field gradients, 2 runs (6 atoms, spin-polarised): 97 s (1,540 k-points) and 4.0 min (3,024 k-points) on 16 vCPUs (Intel Xeon).", "Our DFT code, r²SCAN+rVV10 single point (6 atoms, 768 k-points, spin-polarised): 99 s on 16 vCPUs (Intel Xeon).", "Together these used 1.9 vCPU-hours."]}}